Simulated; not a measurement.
{"formula": "Pr2BC", "space_group": "C2/m", "property": "Bader charges", "method": {"name": "r²SCAN+rVV10, with Bader's analysis of the density", "program": "our DFT code", "known_error": "In our tests on ten compounds of lanthanides with 4f in the core, our DFT code's charge on the lanthanide was 0.03 to 0.08 e higher than VASP's, and no other element's differed by more."}, "notes": ["Sites are numbered by element in the order of the structure's list, and are given only where an element's atoms differ by 0.05 e or more.", "A Bader charge is not an oxidation state: in a salt it's usually smaller, and in an alloy it also counts how the atoms share the space.", "Our own script averages the atoms' charges, and gives any maximum of the density on a bond between two like atoms of a non-metal or metalloid to those atoms.", "Electrons between the atoms, as in an electride, count as an atom's unless the density has a maximum there.", "The remaining notes are on the crystal's structure and ground state.", "Pr is calculated as trivalent, with its 4f electrons held in the core, so their moment and levels are left out. Its PAW file is pslibrary's, regenerated with an added f projector that was set by agreement with VASP."], "values": {"mean_charges_e": {"Pr": 1.15, "B": 0.02, "C": -2.32}, "charges_of_unlike_sites_e": {"Pr1": 1.04, "Pr2": 1.26}, "mean_basin_volumes_Å3": {"Pr": 29.7, "B": 12.8, "C": 17.6}}, "structure": {"cell": {"a": 13.451, "b": 3.703, "c": 9.593, "beta": 131.32}, "sites": [["Pr", "4i", 0.0589, 0, 0.3586], ["Pr", "4i", 0.2913, 0, 0.8787], ["B", "4i", 0.4264, 0, 0.3926], ["C", "4i", 0.3736, 0, 0.1982]], "relaxed_in": "r²SCAN+rVV10", "starting_structure": "a calculated one from the Materials Project"}, "ground_state": {"method": "r²SCAN+rVV10", "program": "our DFT code", "energy_above_hull_meV_per_atom": 0, "magnetic_order_without_4f_moments": "none"}, "run_times": {"this_property": ["Our DFT code, r²SCAN+rVV10 single point with Bader charges (8 atoms, 540 k-points): 15 s on 16 vCPUs (AMD EPYC)."]}}